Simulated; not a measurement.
{"formula": "TiCuIn", "space_group": "P6_3/mmc", "property": "orbital make-up of the electronic states", "method": {"name": "r²SCAN, with Löwdin's projections of the states", "program": "our DFT code", "known_error": "In our tests on 61 crystals, our DFT code and VASP agreed within 0.05 eV on a centre and 1 point on a share nine times in ten, but another choice of orbitals often changes a share by 10 to 60% of itself, and typically moves a centre by 0.1 eV, or by 0.3 for an early metal's d and 0.7 for a metal's p."}, "notes": ["Our DFT code projects the states on free atoms' orbitals, made orthogonal by Löwdin's method, and our own script averages over energy, so counts and shares are approximate.", "A shell's centre is the mean energy of the middle 80% of its filled states, over all its element's atoms, and its marks are the means around their 10% and 90% points. Its count includes its share of the bonds, so a formally empty shell has one too.", "Energies are from the Fermi level, and states are counted down to −12 eV, or −17 for Ti 3d, In 5s and In 5p. A shell may have gaps between its marks, so its centre is a mean and needn't be a level. Weight in a distant band can pull a mark far out, and the centre too.", "Densities of states are of both spins, and are converged to about 5%, except beside narrow peaks and in dips. Those at the Fermi level are averaged over about 0.1 eV, so beside a steep edge they take in its tail.", "The rest of the states lies in shells that aren't named, such as most elements' outer s, or in no orbital, as between the atoms. Most metals' empty p shells aren't projected on, so their neighbours' counts and shares take in part of that weight.", "These states are calculated without spin–orbit coupling, which would split In 5p.", "The remaining notes are on the crystal's structure and ground state.", "r²SCAN can give a metal moments that are too large, or that the real one lacks, and can choose the wrong order."], "caution": "The crystal's structure or ground state is in some doubt; see the notes after the results.", "structure": {"cell": {"a": 4.439, "c": 5.863}, "sites": [["Ti", "2a", 0, 0, 0], ["Cu", "2c", "1/3", "2/3", 0.25], ["In", "2d", "1/3", "2/3", 0.75]], "relaxed_in": "r²SCAN", "starting_structure": "a calculated one from the Alexandria database"}, "values": {"filled_shells": {"Ti 3d": {"electrons_per_atom": 2.9, "centre_eV": -1.57, "lower_mark_eV": -4.5, "upper_mark_eV": -0.3}, "Cu 3d": {"electrons_per_atom": 9.7, "centre_eV": -3.41, "lower_mark_eV": -4.0, "upper_mark_eV": -2.6}, "In 5s": {"electrons_per_atom": 1.3, "centre_eV": -6.32, "lower_mark_eV": -8.4, "upper_mark_eV": -2.5}, "In 5p": {"electrons_per_atom": 2.8, "centre_eV": -2.89, "lower_mark_eV": -6.1, "upper_mark_eV": -0.8}}, "states_at_the_fermi_level_per_eV_per_atom": 0.71, "mean_states_per_eV_per_atom_in_ranges_from_the_fermi_level": {"−1.5 to 0 eV": 0.64, "−0.3 to 0 eV": 0.53, "0 to 0.3 eV": 0.8, "0 to 1.5 eV": 0.91}, "shares_at_the_fermi_level_percent": {"Ti 3d": 71, "In 5p": 13, "Cu 3d": 8, "In 5s": 1, "the rest": 8}, "states_at_the_fermi_level_per_eV_per_atom_of_its_element": {"Ti 3d": 1.51, "Cu 3d": 0.16, "In 5s": 0.014, "In 5p": 0.28}}, "ground_state": {"method": "r²SCAN", "program": "our DFT code", "energy_above_hull_meV_per_atom": 58, "magnetic_order": "antiferromagnetic"}, "notes_on_the_results": {"notes": ["Within 1.5 eV of the Fermi level the density of states, per eV and atom and averaged over about 0.1 eV, is highest (1.27) at +0.85 eV. Within 1.5 eV of the Fermi level it is lowest (0.48) at −0.20 eV.", "The remaining notes are on the crystal's structure and ground state.", "Another structure of this formula, one from OQMD in space group Cmcm, lies 15 meV per atom below the crystal."]}, "run_times": {"this_property": ["Our DFT code, r²SCAN single point with density of states (12 atoms, 240 k-points, 1,485-point k-mesh for the density of states, spin-polarised): 71 s on 16 vCPUs (Intel Xeon)."]}}